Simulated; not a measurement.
{"formula": "In2Ga3", "space_group": "Fdd2", "property": "plasma frequency and Fermi velocity", "method": {"name": "r²SCAN", "program": "The DFT code and BoltzTraP2 26.3.1", "known_error": "In our tests on 28 metals, its plasma frequencies missed the measured ones by 13% in the median and were mostly too high, most of all in the magnets Fe and FeSn, at 1.7 and 2.6 times the measured."}, "notes": ["BoltzTraP2 interpolated the bands from 1066 irreducible k-points. The sums over the Fermi surface are at 300 K, without spin–orbit coupling. The plasma frequency is Drude's, unscreened. All electrons are taken to have one mean free path λ, which isn't calculated. Correlations that make electrons heavier are left out."], "caution": "The crystal's structure or ground state is in some doubt; see the notes after the results.", "values": {"plasma_frequency_eV": 6.29, "rms_fermi_velocity_1e5_m_per_s": 9.24, "resistivity_times_mean_free_path_1e-16_ohm_m2": 12.4, "lowest_plasma_frequency_eV": 5.72, "highest_plasma_frequency_eV": 7.16, "resistivity_times_mean_free_path_along_best_axis_1e-16_ohm_m2": 10.2, "resistivity_times_mean_free_path_along_worst_axis_1e-16_ohm_m2": 14.7}, "structure": {"cell": {"a": 8.703, "b": 15.733, "c": 6.363}, "sites": [["In", "16b", 0.0719, 0.2038, 0], ["Ga", "8a", 0, 0, 0.1224], ["Ga", "16b", 0.0154, 0.1148, 0.4342]], "relaxed_in": "r²SCAN", "starting_structure": "a calculated one from the Alexandria database"}, "ground_state": {"method": "r²SCAN", "program": "dft", "energy_above_hull_meV_per_atom": 74, "magnetic_order": "none"}, "notes_on_the_results": {"notes": ["The plasma frequency is 7.16 eV along a, 5.90 along c and 5.72 along b, with a root mean square of 6.29. On their own k-mesh, these sums have 0.39 states per eV and atom at the Fermi level.", "The resistivity times λ is 10.2 × 10⁻¹⁶ Ω m² along a, 13.4 along c and 14.7 along b, with a harmonic mean of 12.4.", "The remaining notes are on the crystal's structure and ground state.", "The crystal's relaxation moved far from the starting structure."]}, "run_times": {"this_property": ["r²SCAN single point with band energies, 7 runs (10 atoms, 240 k-points): from 16 s (bands at 70 k-points) to 90 s (bands at 1,066 k-points) on 16 vCPUs (Intel Xeon), summing to 5.0 min.", "BoltzTraP2, band interpolation and Boltzmann transport, 4 runs (10 atoms, 8 bands): from 15 s (433 irreducible k-points) to 18 s (1,066 irreducible k-points) on 4 vCPUs (Intel Xeon), summing to 66 s.", "Together these used 84 vCPU-minutes."]}}